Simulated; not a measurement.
{"formula": "Sc11Ni4Ga9", "space_group": "Cmmm", "property": "orbital make-up of the electronic states", "method": {"name": "r²SCAN, with Löwdin's projections of the states", "program": "our DFT code", "known_error": "In our tests on 61 crystals, our DFT code and VASP agreed within 0.05 eV on a centre and 1 point on a share nine times in ten, but another choice of orbitals often changes a share by 10 to 60% of itself, and typically moves a centre by 0.1 eV, or by 0.3 for an early metal's d and 0.7 for a metal's p."}, "notes": ["Our DFT code projects the states on free atoms' orbitals, made orthogonal by Löwdin's method, and our own script averages over energy, so counts and shares are approximate.", "A shell's centre is the mean energy of the middle 80% of its filled states, over all its element's atoms, and its marks are the means around their 10% and 90% points. Its count includes its share of the bonds, so a formally empty shell has one too.", "Energies are from the Fermi level, and states are counted down to −12 eV, or −17 for Sc 3d, Ga 4s and Ga 4p. A shell may have gaps between its marks, so its centre is a mean and needn't be a level. Weight in a distant band can pull a mark far out, and the centre too.", "Densities of states are of both spins, and are converged to about 5%, except beside narrow peaks and in dips. Those at the Fermi level are averaged over about 0.1 eV, so beside a steep edge they take in its tail.", "The rest of the states lies in shells that aren't named, such as most elements' outer s, or in no orbital, as between the atoms. Most metals' empty p shells aren't projected on, so their neighbours' counts and shares take in part of that weight.", "The d shell of Sc is wide enough to take in part of the neighbours' states, so its weight in the filled states and at the Fermi level can be too high."], "values": {"filled_shells": {"Sc 3d": {"electrons_per_atom": 1.9, "centre_eV": -1.99, "lower_mark_eV": -5.2, "upper_mark_eV": -0.3}, "Ni 3d": {"electrons_per_atom": 8.8, "centre_eV": -2.34, "lower_mark_eV": -3.1, "upper_mark_eV": -1.4}, "Ga 4s": {"electrons_per_atom": 1.2, "centre_eV": -6.68, "lower_mark_eV": -8.6, "upper_mark_eV": -3.3}, "Ga 4p": {"electrons_per_atom": 2.5, "centre_eV": -2.59, "lower_mark_eV": -6.0, "upper_mark_eV": -0.8}}, "states_at_the_fermi_level_per_eV_per_atom": 0.5, "mean_states_per_eV_per_atom_in_ranges_from_the_fermi_level": {"−1.5 to 0 eV": 0.6, "−0.3 to 0 eV": 0.52, "0 to 0.3 eV": 0.52, "0 to 1.5 eV": 0.67}, "shares_at_the_fermi_level_percent": {"Sc 3d": 62, "Ga 4p": 18, "Ni 3d": 8, "Ga 4s": 2, "the rest": 10}, "states_at_the_fermi_level_per_eV_per_atom_of_its_element": {"Sc 3d": 0.67, "Ni 3d": 0.25, "Ga 4s": 0.026, "Ga 4p": 0.24}}, "structure": {"cell": {"a": 12.999, "b": 19.562, "c": 3.279}, "sites": [["Sc", "2a", 0, 0, 0], ["Sc", "4g", 0.3073, 0, 0], ["Sc", "4i", 0, 0.162, 0], ["Sc", "4i", 0, 0.3726, 0], ["Sc", "8p", 0.2412, 0.1714, 0], ["Ni", "8q", 0.1539, 0.3983, 0.5], ["Ga", "2c", 0.5, 0, 0.5], ["Ga", "8q", 0.1035, 0.2655, 0.5], ["Ga", "8q", 0.1472, 0.0708, 0.5]], "relaxed_in": "r²SCAN", "starting_structure": "a calculated one from the Alexandria database"}, "ground_state": {"method": "r²SCAN", "program": "our DFT code", "energy_above_hull_meV_per_atom": 0, "magnetic_order": "none"}, "notes_on_the_results": {"notes": ["Within 1.5 eV of the Fermi level the density of states, per eV and atom and averaged over about 0.1 eV, is highest (0.99) at +1.40 eV. Within 1.5 eV of the Fermi level it is lowest (0.37) at −0.50 eV."]}, "run_times": {"this_property": ["Our DFT code, r²SCAN single point with density of states (24 atoms, 176 k-points, 720-point k-mesh for the density of states): 2.4 min on 16 vCPUs (Intel Xeon)."]}}